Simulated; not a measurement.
{"formula": "MgGa2O4", "space_group": "R3m", "property": "relaxed structure and formation energy", "method": {"name": "r²SCAN", "program": "dft", "known_error": "On oxides and halides in our tests, it missed measured formation enthalpies by 0.07 eV per atom and volumes by 1% on average. Its competing phases and elements may have used any of our builds. Put on one zero, their energies agreed within 0.13 meV per atom in nine of ten, but about one magnetic run in fifty ended in another state."}, "notes": ["A learned potential took the relaxation's first steps, and DFT finished it. No distortion of lower symmetry was looked for, except any that an order of spins or orbitals brings, so the crystal may be unstable against one.", "The hull is built from a list of measured and predicted phases of these elements, in the same method. Most of those were relaxed by a learned potential and then loosely by DFT, which in a few left the potential's cell as it was.", "A label such as Mg1 counts that element's sites, in the structure's order.", "The formation energy is relative to hcp Mg, α-Ga and O₂ molecules.", "The gap in r²SCAN is typically 20 to 30% too narrow, by our tests."], "values": {"formation_energy_eV_per_atom": -2.36, "energy_above_hull_meV_per_atom": 33, "cohesive_energy_eV_per_atom": 5.04, "band_gap_eV": 3.31, "gap_is_direct": true, "least_direct_gap_eV": 3.31, "density_g_per_cm3": 5.28, "volume_Å3_per_atom": 10.24, "magnetic_order": "none", "dimensions_of_bonding": 3, "is_polar": true, "nearest_neighbours_Å": {"Ga–O": 1.89, "Mg–O": 1.94}, "neighbours": {"Mg1": "6 O (3 at 2.03 and 3 at 2.07 Å) [MgO₆ octahedron, angles 84 to 95°]", "Mg2": "4 O (3 at 1.94 and 1 at 1.96 Å) [MgO₄ tetrahedron]", "Ga1": "4 O (3 at 1.89 and 1 at 1.93 Å) [GaO₄ tetrahedron]", "Ga2": "6 O at 1.94 to 2.06 Å [GaO₆ octahedron, angles 85 to 95°]", "O1 and O4": "1 Mg at 1.96 to 2.07 Å and 3 Ga at 1.89 to 2.03 Å", "O2": "4 Ga (1 at 1.93 and 3 at 2.06 Å)", "O3": "2 Mg at 1.94 and 2.03 Å and 2 Ga at 1.94 Å"}, "shortest_distances_of_other_pairs_Å": {"Ga–Ga": 2.87, "Mg–Ga": 2.88, "Mg–Mg": 3.45}, "lowest_mixture_of_other_formulas": [{"formula": "Ga2O3", "space_group": "C2/m", "share_of_atoms": 0.714, "formation_energy_eV_per_atom": -2.087, "structure_is_from": "the Materials Project"}, {"formula": "MgO", "space_group": "Fm-3m", "share_of_atoms": 0.286, "formation_energy_eV_per_atom": -2.973, "structure_is_from": "the Materials Project"}], "energy_above_that_mixture_meV_per_atom": -20}, "measured": ["Measured on MgGa2O4 (spinel, Fd-3m): density 5.298 g/cm³ (X-ray density)."], "structure": {"cell": {"a": 5.879, "c": 14.365}, "sites": [["Mg", "3a", 0, 0, 0], ["Mg", "3a", 0, 0, 0.377], ["Ga", "3a", 0, 0, 0.6184], ["Ga", "9b", 0.1707, 0.8293, 0.8304], ["O", "3a", 0, 0, 0.2402], ["O", "3a", 0, 0, 0.7531], ["O", "9b", 0.1544, 0.8456, 0.0893], ["O", "9b", 0.1753, 0.8247, 0.5762]], "relaxed_in": "r²SCAN", "before_relaxation": {"source": "a calculated one from the Materials Project", "space_group": "R3m", "cell": {"a": 5.96, "c": 14.549}, "sites": [["Mg", "3a", 0, 0, 0], ["Mg", "3a", 0, 0, 0.3768], ["Ga", "3a", 0, 0, 0.618], ["Ga", "9b", 0.1711, 0.8289, 0.83], ["O", "3a", 0, 0, 0.24], ["O", "3a", 0, 0, 0.7532], ["O", "9b", 0.1545, 0.8455, 0.0887], ["O", "9b", 0.1756, 0.8244, 0.5764]]}}, "notes_on_the_results": {"notes": ["Through its 6 O, Mg1 shares edges with 6 Ga, and corners with 3 Mg (Mg–O–Mg 121°) and 3 Ga. Through its 4 O, Mg2 shares corners with 3 Mg (Mg–O–Mg 121°) and 9 Ga. Through its 4 O, Ga1 shares corners with 3 Mg and 9 Ga (Ga–O–Ga 122 to 123°). Through its 6 O, Ga2 shares edges with 2 Mg and 4 Ga, and corners with 3 Mg and 3 Ga (Ga–O–Ga 122 to 123°).", "The crystal lies 33 meV per atom above another structure of this formula, one from OQMD in space group P4_122. That structure has a formation energy of −2.393 eV per atom and 10.1 Å³ per atom, and is listed with 28 atoms in its primitive cell. On its own mesh of k-points, that structure's gap is 3.7 eV in r²SCAN.", "No moments survive from a start with parallel spins.", "The band gap is direct, at Γ."]}, "run_times": {"relaxation_and_ground_state": ["The learned potential PET-MAD, first guess at the structure, which DFT may not use (14 atoms): 14 s on 4 vCPUs (AMD EPYC).", "r²SCAN single point, 2 runs (14 atoms): 17 s (4×4×4 k-mesh, spin-polarised) and 23 s (7×7×7 k-mesh) on 4 vCPUs (AMD EPYC).", "r²SCAN relaxation (14 atoms, 4×4×4 k-mesh, 5 steps): 12 s on 4 vCPUs (AMD EPYC).", "r²SCAN single point with band energies, 2 runs (14 atoms, 4×4×4 k-mesh): 7 s (bands at 3 k-points) and 14 s (bands at 60 k-points) on 4 vCPUs (AMD EPYC).", "Together these used 5.8 vCPU-minutes."]}}